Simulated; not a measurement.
{"formula": "C14H10BrN3", "space_group": "Cc", "property": "effective masses", "method": {"name": "r²SCAN+rVV10 without spin–orbit coupling or phonons, as the bare bands' conductivity masses, averaged over each edge's carriers at 300 K", "program": "The DFT code and BoltzTraP2 26.3.1"}, "notes": ["A carrier's mass is the harmonic mean over directions.", "The distance to the next band is the least at one k-point, among the states within 0.1 eV of the edge.", "Values are capped at 50 mₑ. A heavier mass is only rough, and the interpolation's noise can make it far too light.", "Coordinates of k are in the reciprocal axes of the conventional cell."], "caution": "The crystal's structure or ground state is in some doubt; see the notes after the results.", "structure": {"cell": {"a": 4.4, "b": 19.758, "c": 14.025, "beta": 91.14}, "sites": [["C", "4a", 0, 0.0047, 0], ["C", "4a", 0.0062, 0.2438, 0.4001], ["C", "4a", 0.1501, 0.0892, 0.1503], ["C", "4a", 0.1667, 0.341, 0.1223], ["C", "4a", 0.1952, 0.273, 0.7566], ["C", "4a", 0.2018, 0.1632, 0.8338], ["C", "4a", 0.2033, 0.0188, 0.5708], ["C", "4a", 0.2716, 0.0247, 0.1473], ["C", "4a", 0.3008, 0.2306, 0.8301], ["C", "4a", 0.3762, 0.4309, 0.5036], ["C", "4a", 0.3888, 0.3188, 0.1926], ["C", "4a", 0.4542, 0.3877, 0.5782], ["C", "4a", 0.4942, 0.2519, 0.1885], ["C", "4a", 0.4974, 0.361, 0.2664], ["H", "4a", 0.0977, 0.3059, 0.066], ["H", "4a", 0.2122, 0.1217, 0.2098], ["H", "4a", 0.2223, 0.4146, 0.447], ["H", "4a", 0.2706, 0.3252, 0.7538], ["H", "4a", 0.2834, 0.1306, 0.8909], ["H", "4a", 0.2678, 0.1152, 0.5135], ["H", "4a", 0.3621, 0.3368, 0.5791], ["H", "4a", 0.4265, 0.0068, 0.2027], ["H", "4a", 0.4128, 0.2194, 0.1311], ["H", "4a", 0.42, 0.4131, 0.2692], ["N", "4a", 0.0474, 0.4005, 0.1294], ["N", "4a", 0.173, 0.2217, 0.457], ["N", "4a", 0.3355, 0.0818, 0.5652], ["Br", "4a", 0.3955, 0.4486, 0.8939]], "relaxed_in": "r²SCAN+rVV10", "starting_structure": "a measured one from the Crystallography Open Database"}, "values": {"electron_mass_mₑ": 3.1, "electron_masses_by_direction_mₑ": {"at 28° from [101]": 1.3, "at 27° from [10−1]": 5.4, "along b": "over 50"}, "electron_density_of_states_mass_mₑ": 4.6, "effective_density_of_conduction_states_at_300_K_per_cm3": 2.5e+20, "conduction_bottom_at": "zone-boundary point k = (0.5, 0.5, −0.5)", "distance_to_the_next_conduction_band_eV": 0.01, "hole_mass_mₑ": 4.2, "hole_masses_by_direction_mₑ": {"along a": 1.4, "along c": 47, "along b": "over 50"}, "hole_density_of_states_mass_mₑ": 7.0, "effective_density_of_valence_states_at_300_K_per_cm3": 4.7e+20, "valence_top_at": "zone-boundary point k = (0.5, 0.5, 0)", "distance_to_the_next_valence_band_eV": 0.0}, "ground_state": {"method": "r²SCAN+rVV10", "program": "dft", "energy_above_hull_meV_per_atom": 315, "magnetic_order": "none"}, "notes_on_the_results": {"notes": ["Electrons, whose edge lies at the zone-boundary point k = (0.5, 0.5, −0.5): 1.27 mₑ at 28° from [101], 5.44 at 27° from [10−1] and 170 along b, with a harmonic mean of 3.07. Their density-of-states mass, with all bands and valleys, is 4.62 mₑ. At the edge's own wavevector, the next band lies 0.20 eV higher. Among the states within 0.1 eV of the edge, that vertical distance falls to about 0.01 eV.", "Holes, whose edge lies at the zone-boundary point k = (0.5, 0.5, 0): 1.45 mₑ along a, 46.8 along c and 190 along b, with a harmonic mean of 4.18. Their density-of-states mass, with all bands and valleys, is 7.05 mₑ. At the edge's own wavevector, the next band lies 0.03 eV lower. Among the states within 0.1 eV of the edge, that vertical distance falls to zero.", "The remaining notes are on the crystal's structure and ground state.", "In our tests on crystals of molecules, so narrow a gap in r²SCAN+rVV10 was typically 25 to 40% narrower than HSE06's, which may itself be too narrow."], "on_the_method": {"known_error": "We have no test on crystals of molecules or on bands as narrow as its electrons' and holes', whose masses depend strongly on the functional, and whose real carriers often hop as small polarons."}}, "run_times": {"this_property": ["r²SCAN+rVV10 single point with band energies, 6 runs (56 atoms, 20 k-points): from 8 s (bands at 2 k-points) to 94 s (bands at 320 k-points) on 16 vCPUs (AMD EPYC), summing to 4.6 min.", "BoltzTraP2, band interpolation and Boltzmann transport (56 atoms, 4 bands, 310 irreducible k-points): 3 s on 4 vCPUs (Intel Xeon).", "Together these used 74 vCPU-minutes."]}}